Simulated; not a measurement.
{"material": "amorphous Hf₈₁Si₁₉ oxynitride with 32% N", "family": "amorphous high-κ oxides", "design": {"base": "Hf", "second": "Si", "second_percent": 19, "third": null, "third_percent": 0, "fourth": null, "fourth_percent": 0, "nitrogen": 32}, "nominal_atomic_percent": {"Hf": 29.73, "N": 20.25, "O": 43.04, "Si": 6.97}, "method": "One cell of this glass, which learned potentials quenched from the melt and DFT then relaxed. One cell's values scatter about the glass's. Springs kept the hot anions from pairing. So fast a quench leaves more disorder than a real glass has, and the composition may really crystallise or unmix. VASP then calculated the cells in r²SCAN+rVV10 at one k-point, without spin. A cell counts as relaxed if no force is over 0.15 eV/Å. A learned potential proposes how the ions follow a strain or a field, and directions in which it slides are pinned. That can leave one cell's modulus a fifth too high. The moduli are Voigt's averages, an upper bound. Neighbours are counted within 1.32 times the cation's usual distance to its three nearest anions, and their means are over the cations. The mean bond length averages each kind of bond's median. The formation energy is from the elements' crystals and molecules, whose runs had their own cutoff and k-meshes, with no correction. The electrons' responses are plain r²SCAN's. The spectrum is of independent electrons on a finer mesh, with the empty bands raised by HSE06's shift. Tauc's line is fitted where α is 30,000 to 200,000 per cm, and no gap is given where it ends well below the cells' lowest transitions. The index is at 633 nm, from ε∞ in a finite field, with that spectrum's dispersion.", "check_against_measurements": {"summary": "Against measurements on dense films and bulk glasses of oxides and oxynitrides, this method's mean error, and its root-mean-square error in a change, were: density 1% low and 5% (45 cases); Young's modulus 18% low and 21% (29 cases); index 1% high and 3% (34 cases); dielectric constant κ 3% low and 37% (76 cases); Tauc gap 13% low and 23% (31 cases, and 1 with no value). Over amorphous materials of all sorts, they were 1% high and 2% for 50 bond lengths, and 1% high and 13% for 53 coordination numbers. No formation energy or thermal conductivity was compared.", "properties": {"density": {"bar": "met", "least_change_taken_as_resolved": "12%"}, "Young's modulus": {"bar": "missed, with an error in a change of 21% (23% among films), against a bar of 11% and 64% for predicting no change", "least_change_taken_as_resolved": "26%"}, "refractive index": {"bar": "missed, with an error in a change of 4.1% among films, against a bar of 3.5% and 19% for predicting no change", "least_change_taken_as_resolved": "7%"}, "dielectric constant κ": {"bar": "missed, with an error in a change of 37% (45% among films), against a bar of 15% and 90% for predicting no change", "least_change_taken_as_resolved": "57%"}, "Tauc gap": {"bar": "missed, with an error in a change of 23%, against a bar of 9% and 39% for predicting no change", "least_change_taken_as_resolved": "26%"}, "mean bond length": {"bar": "missed, with an error in a change of 2.7% among films, against a bar of 2% and 22% for predicting no change", "least_change_taken_as_resolved": "4%"}, "mean coordination number": {"bar": "missed, with an error in a change of 13% (15% among films), against a bar of 10% and 69% for predicting no change", "least_change_taken_as_resolved": "17%"}}}, "atoms_in_the_cell": {"Hf": 29, "N": 20, "O": 42, "Si": 7}, "density_g_per_cm3": 8.274, "youngs_modulus_gpa": 148.285, "mean_coordination": 5.583, "mean_bond_length_angstrom": 2.054, "formation_energy_ev_per_atom": -2.89, "static_dielectric_constant": 16.524, "refractive_index": 2.174, "tauc_gap_ev": 3.923, "bulk_modulus_gpa": 130.885, "shear_modulus_gpa": 56.546, "electronic_dielectric_constant": 4.528, "hse06_gap_between_levels_at_gamma_ev": 3.993, "failures": [], "structure_from_the_learned_potential": {"cubic_cell_side_angstrom": 10.844, "positions_angstrom": {"Hf": [[4.131, 6.924, 0.556], [4.533, 1.578, 7.646], [5.395, 9.524, 2.121], [6.15, 8.895, 9.107], [7.783, 6.226, 5.651], [7.836, 0.065, 4.132], [5.127, 6.473, 7.556], [9.051, 4.584, 3.417], [6.426, 3.683, 2.124], [6.368, 0.704, 0.12], [1.662, 8.362, 2.226], [4.886, 0.899, 4.26], [6.9, 3.11, 5.604], [2.264, 4.268, 6.572], [8.277, 1.14, 8.096], [0.886, 10.038, 7.57], [1.187, 5.533, 0.452], [1.406, 2.298, 9.857], [2.384, 1.079, 2.28], [8.833, 8.751, 7.522], [3.015, 10.208, 10.123], [9.926, 2.267, 5.721], [0.324, 6.996, 5.198], [10.148, 4.425, 8.372], [1.512, 7.094, 8.321], [6.09, 9.152, 5.976], [4.267, 3.761, 10.455], [9.915, 8.035, 10.359], [9.185, 0.412, 1.206]], "N": [[8.126, 0.957, 10.169], [8.097, 1.382, 5.722], [8.402, 3.44, 1.613], [6.147, 2.408, 3.777], [3.323, 8.897, 0.933], [6.951, 5.249, 3.479], [9.609, 0.187, 3.277], [0.497, 0.161, 5.472], [6.427, 4.958, 6.704], [8.68, 4.074, 5.414], [1.597, 5.096, 4.421], [9.803, 2.539, 7.747], [6.518, 2.458, 7.84], [5.834, 9.932, 4.055], [5.991, 7.237, 5.1], [7.158, 0.125, 1.917], [2.597, 6.234, 1.866], [0.024, 4.541, 1.979], [10.704, 8.499, 8.632], [1.325, 10.328, 2.734]], "O": [[7.086, 7.521, 7.356], [1.411, 3.696, 8.349], [2.416, 8.908, 8.779], [3.469, 2.363, 9.186], [2.162, 2.977, 2.799], [8.159, 4.652, 8.783], [5.091, 5.029, 1.006], [10.012, 9.685, 0.535], [10.534, 3.756, 10.331], [4.3, 0.418, 2.296], [5.18, 0.352, 6.184], [10.718, 1.862, 0.972], [1.29, 2.604, 5.853], [9.495, 6.345, 4.103], [5.495, 2.51, 0.552], [10.539, 3.088, 3.908], [3.913, 3.076, 6.481], [2.328, 3.8, 0.17], [8.117, 8.308, 9.525], [7.127, 10.128, 7.772], [1.264, 0.353, 9.258], [4.273, 5.557, 3.909], [8.088, 9.372, 5.474], [2.307, 7.539, 4.029], [5.363, 4.664, 8.994], [6.009, 9.442, 0.182], [4.815, 10.826, 9.328], [0.55, 5.596, 6.981], [0.057, 6.138, 9.618], [2.68, 6.353, 10.03], [5.39, 7.433, 2.353], [4.825, 8.537, 7.468], [2.57, 1.077, 0.331], [9.455, 7.16, 6.439], [2.609, 0.548, 7.027], [5.226, 7.153, 9.597], [2.903, 1.065, 4.425], [3.193, 6.008, 7.239], [9.729, 10.587, 7.587], [1.27, 8.21, 6.535], [10.817, 8.621, 4.026], [0.344, 7.384, 1.051]], "Si": [[1.886, 1.098, 5.68], [2.769, 6.032, 3.541], [0.113, 10.259, 3.944], [6.729, 4.137, 8.194], [9.998, 3.359, 1.017], [5.674, 6.41, 3.672], [0.979, 3.907, 3.309]]}}, "structure_relaxed_by_dft": {"cubic_cell_side_angstrom": 10.828, "positions_angstrom": {"Hf": [[4.141, 6.915, 0.555], [4.525, 1.552, 7.66], [5.366, 9.523, 2.119], [6.143, 8.88, 9.097], [7.765, 6.223, 5.647], [7.833, 0.041, 4.125], [5.123, 6.456, 7.553], [9.029, 4.597, 3.407], [6.391, 3.69, 2.105], [6.365, 0.717, 0.116], [1.646, 8.335, 2.249], [4.855, 0.914, 4.26], [6.861, 3.097, 5.603], [2.271, 4.244, 6.57], [8.275, 1.127, 8.097], [0.887, 10.021, 7.565], [1.19, 5.516, 0.442], [1.387, 2.293, 9.848], [2.372, 1.098, 2.267], [8.813, 8.724, 7.514], [3.007, 10.194, 10.119], [9.899, 2.257, 5.693], [0.334, 6.97, 5.199], [10.131, 4.423, 8.343], [1.52, 7.075, 8.306], [6.066, 9.143, 5.965], [4.231, 3.772, 10.437], [9.89, 7.99, 10.345], [9.201, 0.404, 1.203]], "N": [[8.135, 0.964, 10.161], [8.062, 1.37, 5.704], [8.378, 3.419, 1.611], [6.078, 2.456, 3.778], [3.322, 8.887, 0.945], [6.957, 5.271, 3.429], [9.609, 0.191, 3.27], [0.5, 0.144, 5.465], [6.422, 4.958, 6.712], [8.657, 4.07, 5.401], [1.588, 5.095, 4.413], [9.813, 2.524, 7.726], [6.506, 2.45, 7.834], [5.816, 9.933, 4.045], [5.987, 7.232, 5.077], [7.165, 0.13, 1.898], [2.592, 6.224, 1.858], [0.017, 4.538, 1.974], [10.682, 8.472, 8.622], [1.335, 10.32, 2.716]], "O": [[7.06, 7.517, 7.339], [1.412, 3.706, 8.347], [2.406, 8.875, 8.782], [3.454, 2.375, 9.172], [2.172, 2.994, 2.797], [8.149, 4.642, 8.785], [5.072, 5.023, 1.016], [10.012, 9.658, 0.514], [10.504, 3.767, 10.311], [4.293, 0.438, 2.296], [5.176, 0.364, 6.175], [10.726, 1.867, 0.957], [1.274, 2.603, 5.858], [9.497, 6.342, 4.107], [5.488, 2.526, 0.537], [10.522, 3.082, 3.9], [3.921, 3.058, 6.466], [2.305, 3.77, 0.191], [8.102, 8.282, 9.507], [7.116, 10.117, 7.768], [1.258, 0.349, 9.246], [4.281, 5.537, 3.892], [8.071, 9.347, 5.473], [2.33, 7.524, 4.036], [5.354, 4.665, 8.991], [5.987, 9.436, 0.18], [4.806, 10.827, 9.315], [0.554, 5.577, 6.954], [0.079, 6.126, 9.591], [2.711, 6.285, 10.01], [5.381, 7.43, 2.335], [4.816, 8.521, 7.458], [2.578, 1.08, 0.32], [9.445, 7.133, 6.445], [2.608, 0.556, 7.023], [5.221, 7.141, 9.587], [2.873, 1.077, 4.407], [3.189, 5.995, 7.223], [9.713, 10.554, 7.565], [1.264, 8.2, 6.529], [0.005, 8.596, 3.998], [0.35, 7.362, 1.045]], "Si": [[1.874, 1.096, 5.674], [2.775, 6.013, 3.532], [0.13, 10.239, 3.929], [6.715, 4.127, 8.195], [9.973, 3.359, 1.01], [5.675, 6.406, 3.651], [0.972, 3.911, 3.3]]}}, "run_times": ["melt and quench on the learned potential PET-MAD-S 1.6 (with VASP's single points, to correct its pressure), 5 runs (98 to 101 atoms): 6,953 to 9,552 s each on 4 vCPUs (AMD EPYC).", "r²SCAN+rVV10 relaxation in VASP, 6 runs (98 to 101 atoms): 409 to 880 s each on 16 vCPUs (AMD EPYC, Intel Xeon).", "r²SCAN response to a field in VASP, 4 runs (98 to 101 atoms): 1,758 to 2,720 s each on 16 vCPUs (AMD EPYC).", "r²SCAN+rVV10 force constants in VASP, 4 runs (98 to 101 atoms): 517 to 748 s each on 16 vCPUs (AMD EPYC).", "r²SCAN+rVV10 elastic constants in VASP, 6 runs (98 to 101 atoms): 952 to 1,562 s each on 16 vCPUs (AMD EPYC, Intel Xeon).", "HSE06 levels in VASP, 4 runs (98 to 101 atoms): 231 to 363 s each on 16 vCPUs (AMD EPYC).", "r²SCAN optical spectrum in VASP, 4 runs (98 to 101 atoms): 778 to 1,272 s each on 16 vCPUs (AMD EPYC).", "melt and quench on the learned potential PET-MAD-S 1.6 (98 atoms): 4,975 s on 4 vCPUs (Intel Xeon)."]}